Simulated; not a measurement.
{"formula": "HfIn3", "space_group": "I4/mmm", "property": "Bader charges", "method": {"name": "r²SCAN, with Bader's analysis of the density", "program": "our DFT code", "known_error": "In our tests on over 100 crystals, our DFT code's and VASP's mean charges of an element differed by 0.01 e in the median, and by about 0.3 e at most, in perchlorates, where our DFT code's match a calculation with all the electrons."}, "notes": ["Sites are numbered by element in the order of the structure's list, and are given only where an element's atoms differ by 0.05 e or more.", "A Bader charge is not an oxidation state: in a salt it's usually smaller, and in an alloy it also counts how the atoms share the space.", "Our own script averages the atoms' charges, and gives any maximum of the density on a bond between two like atoms of a non-metal or metalloid to those atoms.", "Electrons between the atoms, as in an electride, count as an atom's unless the density has a maximum there.", "The values leave out spin–orbit coupling."], "caution": "The crystal's structure or ground state is in some doubt; see the notes after the results.", "structure": {"cell": {"a": 4.243, "c": 9.794}, "sites": [["Hf", "2a", 0, 0, 0], ["In", "2b", 0, 0, 0.5], ["In", "4d", 0, 0.5, 0.25]], "relaxed_in": "r²SCAN", "starting_structure": "a calculated one from the Alexandria database"}, "values": {"mean_charges_e": {"Hf": 1.13, "In": -0.38}, "charges_of_unlike_sites_e": {"In1": -0.5, "In2": -0.32}, "mean_basin_volumes_Å3": {"Hf": 18.0, "In": 23.4}}, "ground_state": {"method": "r²SCAN", "program": "our DFT code", "energy_above_hull_meV_per_atom": 41, "magnetic_order": "none"}, "notes_on_the_results": {"notes": ["The remaining notes are on the crystal's structure and ground state.", "Learned potentials relaxed some other structures of this formula and put them higher, and DFT didn't calculate them, so one may still be lower."]}, "run_times": {"this_property": ["Our DFT code, r²SCAN single point with Bader charges (4 atoms, 3,087 k-points): 21 s on 4 vCPUs (AMD EPYC)."]}}